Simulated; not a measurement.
{"material": "amorphous SiO₂/largely crystalline HfO₂ with an oxide layer of 75% Ge and 25% Be", "family": "dipole layers between amorphous silica and largely crystalline hafnia", "design": {"dopant": "Ge", "codopant": "Be", "share": 25}, "added_cations_1e14_per_cm2": {"Be": 1.81, "Ge": 5.44}, "method": "Learned potentials made this structure. NEP89 quenched the two films, and PET-MAD relaxed them, and then, with every mass set to 25 u, melted the middle of the stack at 5000 K, held it at 3200 K for 4.5 ps, cooled it to 1400 K in 9 ps and then to 100 K, and relaxed it. r²SCAN at 500 eV (PAW, Γ point, dipole correction) then relaxed it for up to 12 steps, towards 0.12 eV/Å. Atoms tagged 0 stayed where the potentials put them, and those tagged 2 moved as one body. The undoped stacks' and crystalline oxides' values were calculated beforehand in the DFT code, with the same PAW files. A threshold shift is the vacuum step of a blank, which is the same stack with a layer of HfO₂, less this stack's.", "check_against_measurements": "This method missed its check: for six elements, differences between mean shifts were 0.32 V off, where 0.25 was allowed and predicting no change gives 0.44. That supports a large change's direction, and not its size. The other quantities are unchecked. No measured shift was compared for Be. No measured shift was compared for Ge.", "limits": "There is no silicon channel, gate metal or fixed charge, and the layer was put at the interface by hand. The potentials have no explicit long-range electrostatics. PET-MAD's energies favour large dipoles more than r²SCAN's do, so it probably exaggerates differences between layers. The slab's free faces can set its gap. The melt's height is fixed by an assumed volume for each oxide, which the added thickness mostly repeats.", "note": "This is one small glass. Its step scatters from glass to glass by 0.6 to 1.2 V, depending on the layer, so only the mean of many is a prediction. A state's shares are as the DFT code divides it among the atoms, and another division would give other shares.", "zero_of_the_shifts": "The blank only adds HfO₂ to HfO₂, which should shift nothing, yet its vacuum step lies 0.26 ± 0.05 V from that of the stack with no layer, for an unknown cause. So the zero of these shifts is unsure by about that much, and those from the blank were mostly more negative than the measured ones. This layer's mean shift is negative from the blank and positive from the stack with no layer, so the calculation doesn't show which way it moves a threshold.", "threshold_shift_of_all_cells_V": {"mean": -0.013, "standard_error": 0.083, "cells": 125, "mean_from_the_stack_with_no_layer": 0.26}, "r2SCAN": {"vacuum_step_hafnia_less_silica_eV": -0.744, "slab_gap_eV": 3.564, "highest_filled_state_shares": {"Si": 0.0, "O": 0.95, "Hf": 0.05, "Ge": 0.0, "Be": 0.0}, "lowest_empty_state_shares": {"Si": 0.07, "O": 0.59, "Hf": 0.04, "Ge": 0.3, "Be": 0.01}, "threshold_shift_V": -0.8, "largest_force_left_eV_per_angstrom": 0.111, "dopants": {"Be": {"effective_coordination_number": 2.96, "oxygen_bond_angstrom": 1.548, "share_of_its_oxygens_on_Si": 0.17, "share_of_its_oxygens_on_Hf": 0.5}, "Ge": {"effective_coordination_number": 3.92, "oxygen_bond_angstrom": 1.755, "share_of_its_oxygens_on_Si": 0.35, "share_of_its_oxygens_on_Hf": 0.35}}, "Si_O_Si_bridges": 42, "oxygens_on_one_Si": 12, "O_O_bonds": 0}, "structure_from_the_learned_potentials": {"cell_angstrom": [10.5, 10.5, 29.0], "elements": "Si O Si Si Si O O O O Si O O Si O O O O O Si O O Si O O Si Si O Si O Si O O O O Si O O Si O Si O O O Si Si O Si Si Si O Si O O O Si O O O O O O O O Si O O O O O Si O O Hf O Hf O O O O O O Hf O O O Hf Hf O Hf O O Hf Hf Hf O O Hf O Hf O O Hf Hf Hf O Hf O O O Hf O O Hf Hf Hf O O O O O O Hf O O Hf O O O O O O O O O O Hf O O Hf Hf O O O O Ge O O O O O Be Ge Ge O O O O Be O Ge Ge O O O O Ge", "tags": "0000100111000100000111001101100111011011100001101100001110011011110010002212121222122121222221112111211221222211221221211221112222211111121111111111111111111111111111", "positions_angstrom": [[8.664, 9.329, 6.401], [10.185, 8.838, 6.34], [7.684, 6.596, 6.254], [7.259, 2.282, 8.68], [8.889, 8.418, 11.324], [2.057, 10.131, 6.322], [5.978, 1.662, 7.886], [1.058, 3.572, 12.356], [4.256, 6.999, 12.374], [2.802, 2.383, 9.24], [9.453, 3.037, 5.407], [3.985, 9.291, 7.797], [4.941, 5.082, 6.427], [10.238, 0.058, 9.483], [10.035, 4.465, 7.656], [1.264, 8.725, 8.386], [8.048, 9.364, 7.921], [1.68, 3.224, 8.454], [7.469, 8.053, 8.721], [3.606, 9.859, 12.7], [3.611, 7.352, 9.774], [9.413, 9.064, 16.427], [6.226, 5.941, 5.911], [8.746, 0.332, 5.791], [5.297, 4.354, 9.331], [4.016, 6.305, 10.948], [8.416, 2.32, 7.565], [9.172, 0.719, 10.53], [4.169, 3.2, 9.502], [5.539, 1.998, 6.341], [4.389, 0.881, 6.07], [8.555, 3.073, 16.601], [10.233, 8.102, 10.464], [7.844, 1.356, 9.882], [3.386, 0.126, 7.112], [2.196, 1.961, 10.681], [0.548, 6.094, 12.427], [2.026, 5.938, 6.275], [8.8, 10.03, 11.584], [5.033, 9.996, 11.96], [6.778, 3.704, 9.262], [6.88, 1.986, 5.418], [7.811, 8.13, 5.653], [4.512, 8.522, 9.099], [0.859, 4.606, 8.57], [6.421, 2.945, 14.455], [2.018, 9.774, 12.502], [1.22, 8.806, 6.764], [1.044, 1.951, 11.794], [5.31, 5.417, 10.544], [9.922, 4.499, 6.028], [8.8, 5.603, 5.632], [1.813, 5.718, 7.876], [5.887, 7.891, 8.58], [0.003, 4.846, 11.638], [10.013, 1.902, 11.281], [6.073, 8.963, 12.732], [4.932, 5.23, 8.031], [3.539, 5.602, 5.809], [1.786, 9.579, 10.888], [1.368, 0.774, 12.837], [0.9, 5.006, 5.511], [4.885, 9.59, 10.367], [0.668, 9.236, 9.778], [7.712, 7.997, 10.304], [0.309, 4.821, 10.072], [4.967, 3.49, 6.117], [1.839, 7.519, 6.022], [8.822, 7.565, 12.688], [8.409, 1.913, 5.994], [7.998, 6.759, 7.869], [3.024, 1.074, 8.355], [6.194, 5.276, 22.067], [7.306, 3.526, 21.776], [5.35, 10.366, 19.467], [10.027, 0.024, 21.579], [6.859, 0.761, 16.099], [7.636, 1.777, 23.59], [8.614, 7.95, 19.556], [4.828, 1.773, 23.542], [10.026, 3.519, 21.575], [3.53, 0.023, 23.165], [1.968, 0.895, 17.224], [2.058, 0.022, 21.773], [7.307, 0.028, 21.777], [0.64, 6.969, 14.249], [0.942, 1.773, 22.056], [6.407, 5.319, 19.66], [0.944, 8.773, 22.058], [2.386, 8.774, 23.588], [2.385, 1.776, 23.582], [8.782, 3.523, 23.163], [0.944, 5.272, 22.057], [1.871, 3.717, 19.382], [1.688, 1.763, 20.015], [2.456, 5.488, 14.095], [6.195, 8.777, 22.065], [0.412, 3.131, 15.474], [0.054, 7.059, 19.178], [10.226, 0.793, 18.687], [4.778, 0.026, 21.582], [3.755, 7.216, 19.507], [0.052, 1.712, 16.784], [8.781, 0.026, 23.165], [7.638, 5.274, 23.593], [3.914, 1.66, 16.838], [10.08, 1.774, 23.535], [4.828, 5.275, 23.541], [2.056, 7.023, 21.775], [6.192, 1.776, 22.066], [5.994, 8.544, 19.959], [4.703, 0.134, 17.638], [3.53, 7.022, 23.167], [3.528, 3.523, 23.166], [1.724, 10.488, 19.093], [10.025, 7.022, 21.575], [4.828, 8.773, 23.538], [2.026, 7.198, 18.668], [2.385, 5.273, 23.587], [9.66, 0.131, 16.024], [3.463, 2.896, 18.39], [8.784, 7.024, 23.166], [7.638, 8.78, 23.592], [3.605, 5.073, 19.613], [9.98, 4.674, 16.423], [0.801, 5.317, 20.001], [4.777, 7.024, 21.582], [10.08, 5.271, 23.532], [4.777, 3.524, 21.583], [2.057, 3.525, 21.77], [10.08, 8.769, 23.534], [6.786, 5.887, 16.724], [0.625, 8.992, 20.024], [5.775, 1.866, 19.953], [5.67, 2.975, 17.261], [9.112, 9.91, 19.542], [5.056, 7.25, 17.956], [7.306, 7.027, 21.782], [5.169, 3.694, 19.252], [7.239, 6.832, 18.503], [4.986, 7.532, 15.06], [9.216, 6.003, 17.964], [2.81, 5.24, 11.195], [9.364, 5.592, 14.589], [5.061, 2.152, 13.64], [7.366, 0.003, 18.714], [4.048, 3.354, 12.792], [3.841, 5.231, 16.369], [7.834, 8.802, 16.839], [1.098, 5.932, 16.031], [2.523, 5.413, 15.66], [5.578, 7.436, 13.431], [6.978, 2.467, 16.115], [5.517, 1.03, 12.335], [6.659, 6.041, 13.383], [0.518, 3.563, 17.946], [9.946, 8.112, 15.274], [7.229, 10.225, 17.139], [10.251, 8.828, 17.822], [5.144, 6.362, 16.383], [2.726, 4.456, 12.758], [4.008, 1.565, 14.882], [1.447, 8.607, 13.419], [8.91, 4.719, 11.973], [3.401, 9.389, 19.529], [8.371, 5.911, 13.185]]}, "structure_after_r2SCAN": {"cell_angstrom": [10.5, 10.5, 29.0], "elements": "Si O Si Si Si O O O O Si O O Si O O O O O Si O O Si O O Si Si O Si O Si O O O O Si O O Si O Si O O O Si Si O Si Si Si O Si O O O Si O O O O O O O O Si O O O O O Si O O Hf O Hf O O O O O O Hf O O O Hf Hf O Hf O O Hf Hf Hf O O Hf O Hf O O Hf Hf Hf O Hf O O O Hf O O Hf Hf Hf O O O O O O Hf O O Hf O O O O O O O O O O Hf O O Hf Hf O O O O Ge O O O O O Be Ge Ge O O O O Be O Ge Ge O O O O Ge", "tags": "0000100111000100000111001101100111011011100001101100001110011011110010002212121222122121222221112111211221222211221221211221112222211111121111111111111111111111111111", "positions_angstrom": [[8.664, 9.329, 6.401], [10.185, 8.838, 6.34], [7.684, 6.596, 6.254], [7.259, 2.282, 8.68], [8.888, 8.441, 11.305], [2.057, 10.131, 6.322], [5.978, 1.662, 7.886], [1.048, 3.591, 12.317], [4.204, 7.07, 12.281], [2.804, 2.385, 9.239], [9.453, 3.037, 5.407], [3.985, 9.291, 7.797], [4.941, 5.082, 6.427], [10.236, 0.071, 9.466], [10.035, 4.465, 7.656], [1.264, 8.725, 8.386], [8.048, 9.364, 7.921], [1.68, 3.224, 8.454], [7.469, 8.053, 8.721], [3.616, 9.931, 12.672], [3.582, 7.354, 9.706], [9.32, 9.163, 16.23], [6.226, 5.941, 5.911], [8.746, 0.332, 5.791], [5.295, 4.354, 9.331], [3.978, 6.32, 10.888], [8.416, 2.32, 7.565], [9.174, 0.731, 10.518], [4.176, 3.192, 9.487], [5.539, 1.998, 6.341], [4.389, 0.881, 6.07], [8.495, 3.135, 16.459], [10.229, 8.122, 10.448], [7.838, 1.353, 9.876], [3.386, 0.126, 7.112], [2.197, 1.967, 10.677], [0.506, 6.111, 12.365], [2.026, 5.938, 6.275], [8.809, 10.046, 11.572], [5.033, 10.045, 11.914], [6.778, 3.707, 9.255], [6.88, 1.986, 5.418], [7.811, 8.13, 5.653], [4.512, 8.522, 9.099], [0.859, 4.606, 8.57], [6.422, 3.058, 14.282], [2.03, 9.809, 12.479], [1.22, 8.806, 6.764], [1.034, 1.97, 11.78], [5.285, 5.43, 10.529], [9.922, 4.499, 6.028], [8.8, 5.603, 5.632], [1.813, 5.718, 7.876], [5.887, 7.891, 8.58], [-0.034, 4.844, 11.613], [10.011, 1.921, 11.252], [6.073, 9.012, 12.674], [4.932, 5.23, 8.031], [3.539, 5.602, 5.809], [1.792, 9.604, 10.867], [1.35, 0.793, 12.822], [0.9, 5.006, 5.511], [4.871, 9.601, 10.336], [0.668, 9.252, 9.771], [7.708, 8.009, 10.297], [0.277, 4.808, 10.052], [4.967, 3.49, 6.117], [1.839, 7.519, 6.022], [8.808, 7.57, 12.648], [8.409, 1.913, 5.994], [7.998, 6.759, 7.869], [3.024, 1.074, 8.355], [6.068, 5.41, 21.852], [7.18, 3.66, 21.562], [5.253, 10.5, 19.249], [9.901, 0.158, 21.364], [6.814, 0.848, 15.849], [7.51, 1.911, 23.376], [8.506, 8.098, 19.369], [4.701, 1.908, 23.328], [9.9, 3.653, 21.36], [3.404, 0.158, 22.951], [1.887, 0.992, 17.029], [1.931, 0.157, 21.559], [7.181, 0.163, 21.562], [0.587, 7.014, 14.167], [0.816, 1.908, 21.841], [6.297, 5.447, 19.486], [0.818, 8.908, 21.844], [2.259, 8.909, 23.373], [2.259, 1.91, 23.367], [8.656, 3.658, 22.949], [0.818, 5.406, 21.842], [1.782, 3.84, 19.203], [1.553, 1.885, 19.804], [2.435, 5.507, 14.006], [6.069, 8.912, 21.85], [0.352, 3.236, 15.301], [-0.049, 7.192, 18.994], [10.116, 0.908, 18.469], [4.652, 0.161, 21.368], [3.646, 7.34, 19.317], [-0.025, 1.788, 16.568], [8.655, 0.16, 22.951], [7.512, 5.409, 23.378], [3.813, 1.774, 16.656], [9.953, 1.909, 23.32], [4.702, 5.409, 23.326], [1.93, 7.158, 21.56], [6.065, 1.911, 21.851], [5.884, 8.666, 19.732], [4.647, 0.256, 17.404], [3.404, 7.157, 22.952], [3.402, 3.658, 22.951], [1.617, 10.602, 18.895], [9.898, 7.157, 21.36], [4.702, 8.908, 23.323], [1.925, 7.368, 18.474], [2.259, 5.408, 23.372], [9.596, 0.21, 15.783], [3.377, 2.997, 18.223], [8.658, 7.158, 22.952], [7.512, 8.914, 23.377], [3.505, 5.211, 19.404], [9.894, 4.745, 16.325], [0.708, 5.448, 19.786], [4.651, 7.158, 21.367], [9.954, 5.406, 23.317], [4.651, 3.658, 21.368], [1.931, 3.66, 21.555], [9.954, 8.903, 23.32], [6.716, 5.956, 16.582], [0.507, 9.132, 19.821], [5.682, 1.987, 19.747], [5.601, 3.063, 17.073], [8.992, 10.055, 19.341], [4.959, 7.349, 17.769], [7.18, 7.162, 21.567], [5.072, 3.816, 19.058], [7.136, 6.971, 18.347], [4.898, 7.583, 14.937], [9.121, 6.116, 17.814], [2.761, 5.272, 11.115], [9.291, 5.641, 14.51], [5.072, 2.24, 13.491], [7.256, 0.122, 18.478], [4.075, 3.433, 12.617], [3.775, 5.266, 16.266], [7.738, 8.901, 16.632], [1.04, 5.994, 15.932], [2.454, 5.45, 15.565], [5.532, 7.485, 13.333], [6.917, 2.549, 15.951], [5.528, 1.084, 12.218], [6.593, 6.079, 13.263], [0.434, 3.641, 17.776], [9.866, 8.169, 15.122], [7.118, 10.32, 16.914], [10.139, 8.948, 17.634], [5.07, 6.406, 16.244], [2.719, 4.484, 12.676], [3.961, 1.714, 14.704], [1.468, 8.631, 13.383], [8.874, 4.711, 11.934], [3.308, 9.54, 19.304], [8.304, 5.922, 13.11]]}, "run_times": ["melt and quench of 2 cells with the learned potential PET-MAD, 64 runs (166 atoms): 2,776 to 7,722 s each on 4 vCPUs (AMD EPYC, Intel Xeon).", "r²SCAN relaxation, 128 runs (166 atoms): 108 to 814 s each on 16 vCPUs (AMD EPYC, Intel Xeon).", "HSE06 single point, 4 runs (166 atoms): 473 to 689 s each on 16 vCPUs (AMD EPYC)."]}